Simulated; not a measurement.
{"film": "amorphous In–Ga oxide (In:Ga = 2:1)", "defect": "one added H", "method": "Plane-wave PAW DFT in VASP 6.6.1, with the potentials In_d, Ga_d_GW, Zn, O and H, at 450 eV, in a periodic amorphous cell of about 72 metal atoms, made self-consistent at the one k-point (¼, ¼, ¼). Each run begins with a rough one in PBEsol, which in a charged cell gives a BRMIX warning, as it starts from neutral atoms. Every run is a single point at a structure that r²SCAN relaxed in our DFT code, in a cell that a learned potential had quenched. A defect's structure is a minimum from a search about one site. It needn't be the lowest there, nor its charge the stable one. The cell has one defect for about 100 O, and a uniform background cancels any charge. Its O are matched to the perfect film's by the least movement, which also names any vacant site, and a distance from the defect is from the nearest of that site and its H. r²SCAN and LAK are meta-GGAs, and HSE06 is a screened hybrid. A shift is a core electron's binding energy, as XPS sees it, less its element's mean in the perfect cell. An initial-state shift has no hole, and is that of the depth of r²SCAN's 1s level, for the metals too. A shift with the hole comes from the cost in total energy of taking an electron from one atom's O 1s, In 3d, Ga 2p or Zn 2p shell and out of the cell, while the valence electrons relax, without spin, and the atoms and the other core electrons are held. That cost less the 1s level's depth is set against its mean over eight O, or two atoms of that metal, drawn at random from the perfect cell, and the difference is added to the initial-state shift. A defect's cell is aligned with the perfect one on the levels of the half of the atoms that lie furthest from the defect. The atoms described are any hydroxyl's O, the nearest metal to any H on metal and, where electrons are trapped, the nearby metal or pair of metals whose spheres gain most s electrons in r²SCAN. Beside an H, those must also match the metals that hold the electrons in our DFT code. If that leaves no O or no metal, the most changed one is added, which is that within 4 Å whose 1s level the defect moves most, up or down. In, Ga and Zn count as bonded to O within 2.65, 2.35 and 2.5 Å, and to H within 2.45, 2.2 and 2.25, and H to O within 1.3.", "film's_making": "The film is modelled by 8 cubic, periodic and stoichiometric cells of 180 atoms, with no surface and no hydrogen of their own. A learned potential cooled each from a melt, at 10 K/ps from 1,900 to 700 K, at no pressure. r²SCAN relaxed the cells to zero pressure, though a cube keeps a shear stress of about 1 GPa, and aged them: it put a vacancy (neutral, and +2) or a proton at each O, or a hydride beside each metal atom, relaxed, undid that and relaxed again, and kept any form that was over 0.04 eV lower with no O–O or metal–metal bond. A wider search can still find lower ones. A sputtered or ALD film isn't made so, and its structure may differ.", "known_errors": "An initial-state shift can have the wrong sign beside a defect: in our first 450 or so defects, r²SCAN's hole added 0.4 to 1.0 eV at a hydroxyl, and took 0.3 to 1.0 eV from a metal with trapped electrons, 0.2 ± 0.1 from a hydride's metal and 0.1 ± 0.2 from an O beside a vacancy. Beside a charged defect that was alone, with no free carriers, the shifts would be roughly 0.2 eV higher for each positive charge and lower for each negative one, which can be 100% of them, and that isn't added. The few drawn atoms leave the zero of the shifts with a hole unsure by about 0.04 eV, or 8% of a shift of 0.5 eV. In five defects' cells, a cutoff of 600 eV or four k-points moved r²SCAN's shifts by at most 0.01 eV, or 2% of their mean size. Between gases, such shifts were within about 5% of those of PySCF with all electrons, though each metal had only two or three gases. No larger cell was tried, and no second code has repeated a film.", "lab_check": "Against hydroxyls' measured O 1s shifts in eight crystalline hydroxides and oxyhydroxides, r²SCAN's were 14% (0.16 eV) off on average, mostly too small, which passes our bar of 25%. LAK's and HSE06's were 12% off. In amorphous InGaZnO₄, ZnGa₂O₄ and ZnAl₂O₄, seven separations of O 1s from a metal's line, less the same in that metal's own oxide, were 92% (0.23 eV) off in r²SCAN, which misses that bar, though the sources themselves scatter by 0.1 to 0.3 eV. The shifts of metal–metal bonds in GaSe and InSe had the right sign and were 33% too small, but are too few for a test. No shift at a vacancy or a hydride was checked.", "series": "XPS shifts: added H atoms in amorphous In–Ga oxide (In:Ga = 2:1)", "cell": {"name": "cell 4, site 86", "atoms_with_no_defect": "In48 Ga24 O108", "side_Å": 13.19, "film's_density_g/cm³": 6.44}, "charge": "−1", "hydrogen_is": "H on metal", "atoms_within_4_Å_of_the_defect_or_described_below,_by_their_numbers_in_this_cell,_xyz_in_Å": "H 180: 0.00 0.00 0.00; Ga 65: -0.54 -1.45 0.67; In 45: 1.02 1.26 1.00; O 130: -0.29 -1.97 -1.15; O 161: 0.72 -0.57 2.22; O 81: -1.01 1.84 1.31; O 127: 1.99 0.00 -1.60; O 79: -0.40 2.08 -1.76; O 102: -2.24 -1.05 1.53; Ga 57: 1.29 1.53 -2.28; O 114: -2.79 0.44 -1.23; In 32: -2.13 2.30 -0.57; O 86: 2.08 2.39 -0.61; O 83: 3.10 0.42 1.14; In 1: 1.28 -1.66 -2.64; O 80: -0.66 -3.11 1.54; In 7: 2.67 -1.45 1.99; In 9: -2.67 0.91 2.45; In 3: -3.79 -0.92 0.06; O 113: 2.27 -3.10 0.76", "about_this_form": ["This form is a minimum in r²SCAN, but not in HSE06. Relaxing it in HSE06 in our DFT code led to another structure, with a move of 0.6 Å. All values here, HSE06's included, are at r²SCAN's structure.", "This form came from a search for H on metal, which usually isn't the lowest at this charge: in r²SCAN a hydroxyl beside a metal–metal bond is often lower."], "atoms": [{"line": "O 1s of atom 127", "is": "the most changed O within 4 Å", "neighbours_(and_how_many_O_each_metal_has)": "Ga at 1.82 Å (5 O), In at 2.09 Å (5 O), In at 2.31 Å (6 O)", "from_the_defect_Å": 2.55, "in_the_perfect_film": "Ga at 1.84 Å (5 O), In at 2.10 Å (5 O), In at 2.52 Å (7 O), In at 2.57 Å (6 O)", "moved_from_there_Å": 0.32, "initial-state_shift_in_r²SCAN_eV": -0.78, "of_which_the_change_from_the_perfect_film_eV": -0.44, "shift_with_the_hole_eV": {"r²SCAN": -0.71, "LAK": -0.75, "HSE06": -0.74}}, {"line": "Ga 2p of atom 65", "is": "the nearest metal to an H on metal", "neighbours": "O at 1.88, 1.90, 1.95 and 2.18 Å; H at 1.68 Å; nearest metal In at 3.14 Å", "from_the_defect_Å": 1.68, "in_the_perfect_film": "O at 1.82, 1.85, 1.91 and 1.92 Å; nearest metal In at 3.16 Å", "moved_from_there_Å": 0.33, "initial-state_shift_in_r²SCAN_eV": 0.05, "of_which_the_change_from_the_perfect_film_eV": 0.03, "shift_with_the_hole_eV": {"r²SCAN": -0.15, "LAK": -0.21, "HSE06": -0.18}}], "other_atoms_within_4_Å": {"columns": "the atom (and its neighbours), its distance from the defect in Å, its initial-state shift in r²SCAN, and the change in that from the perfect film, in eV", "rows": ["In 45 (5 O and 1 H, was 6 O) 1.90 0.07 -0.38", "O 130 (In2Ga) 2.30 -0.64 -0.38", "O 161 (In3Ga) 2.40 0.07 -0.43", "O 81 (In4) 2.47 0.02 -0.34", "O 79 (In2Ga) 2.75 -0.62 -0.02", "O 102 (In3Ga) 2.91 0.19 -0.17", "Ga 57 (5 O) 3.04 -0.24 -0.16", "O 114 (In3) 3.08 -0.27 -0.03", "In 32 (5 O) 3.18 0.04 0.00", "O 86 (In2Ga2) 3.23 0.16 -0.11", "O 83 (In3Ga) 3.33 0.10 -0.22", "In 1 (5 O) 3.37 -0.52 -0.26", "O 80 (In2Ga) 3.53 -0.31 -0.20", "In 7 (5 O) 3.64 -0.04 -0.12", "In 9 (6 O) 3.74 -0.03 -0.18", "In 3 (6 O) 3.90 -0.28 -0.04", "O 113 (In3) 3.92 -0.32 -0.04"]}, "initial-state_shifts_in_r²SCAN_of_the_cell's_108_O": {"mean_change_from_the_perfect_film_of_the_11_within_4_Å_eV": -0.22, "greatest_eV": {"here": 0.53, "at_the_same_sites_in_the_perfect_film": 0.6}, "number_over_+0.8_eV": {"here": 0, "at_the_same_sites_in_the_perfect_film": 0}}, "rough_addition_to_the_shifts_beside_the_defect_if_it_were_alone,_with_no_background_or_free_carriers,_as_a_point_charge_in_the_film's_calculated_static_permittivity_eV": -0.17, "mean_seconds_for_one_hole_on_16_vCPUs,_with_the_last_two_starting_from_r²SCAN's_orbitals": {"the start in PBEsol": 272, "r²SCAN": 436, "LAK": 732, "HSE06": 2752}, "run_times": ["r²SCAN ground state, with core levels and field gradients, in VASP, 2 runs (180 to 181 atoms): 700 to 1,107 s each on 16 vCPUs (AMD EPYC).", "single points with a core hole in r²SCAN, then LAK, then HSE06, in VASP, 2 runs (181 atoms): 3,800 to 4,586 s each on 16 vCPUs (AMD EPYC).", "LAK ground state, with core levels and field gradients, in VASP (181 atoms): 1,114 s on 16 vCPUs (AMD EPYC).", "HSE06 ground state, with core levels and field gradients, in VASP (181 atoms): 2,736 s on 16 vCPUs (Intel Xeon)."]}